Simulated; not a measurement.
{"formula": "BaPbCu2F8", "space_group": "I422", "property": "magnetic ground state among collinear orders", "method": {"name": "r²SCAN+U (U = 3 eV on Cu)", "program": "dft", "known_error": "It can choose the wrong order, or give one to a crystal that really has none, and on three antiferromagnets of divalent Cu in our tests, r²SCAN with a U made the strongest coupling 1.3 to 1.9 times the measured one. Its competing phases and elements may have used any of our builds. Put on one zero, their energies agreed within 0.13 meV per atom in nine of ten, but about one magnetic run in fifty ended in another state."}, "notes": ["The moments are spins alone, and a site's is that within a sphere whose radius is about 0.4 of its atom's shortest bond.", "The values with spin–orbit coupling rest on a further run, with no atom moved and the spins started along c. All the others leave it out.", "In our tests on five chlorides and bromides, the gap in r²SCAN with a U was up to 1.5 eV too narrow. We have tested no fluoride, whose gap may be several eV too narrow.", "Where Cu is beyond divalent, the gap and the moments can be false: r²SCAN with a U gave both to LaCuO₃, whose films are paramagnetic metals (Wang et al., arXiv:2504.07369, 2025)."], "caution": "Some of these results are doubtful; see the notes after them.", "values": {"magnetic_order": "antiferromagnetic", "kind_of_order_is_decided_in_this_method": false, "net_moment_μB_per_formula_unit": 0.0, "site_moments_μB": {"Cu": [0.78, -0.78], "F": [0.05, -0.05]}, "with_spin_orbit": {"sizes_of_spin_moments_μB": {"Cu": 0.78}}, "without_it_on_the_same_k_points": {"sizes_of_spin_moments_μB": {"Cu": 0.78}}, "list_of_orders": [{"order": "the ground state's order (spins opposed in none of the Cu–Cu pairs at 4.13 Å and all at 5.44 Å)", "energy_meV_per_magnetic_atom": -0.3}, {"order": "spins opposed in half of the Cu–Cu pairs at 4.13 Å and half at 5.44 Å", "energy_meV_per_magnetic_atom": -0.2}, {"order": "spins opposed in half of the Cu–Cu pairs at 4.13 Å and all at 5.44 Å", "energy_meV_per_magnetic_atom": -0.2}, {"order": "spins opposed in half of the Cu–Cu pairs at 4.13 Å and none at 5.44 Å", "energy_meV_per_magnetic_atom": -0.2}, {"order": "spins opposed in all of the Cu–Cu pairs at 4.13 Å and none at 5.44 Å", "energy_meV_per_magnetic_atom": -0.1}, {"order": "parallel spins", "energy_meV_per_magnetic_atom": 0}]}, "structure": {"cell": {"a": 5.845, "c": 10.883}, "sites": [["Ba", "2a", 0, 0, 0], ["Pb", "2b", 0, 0, 0.5], ["Cu", "4d", 0, 0.5, 0.25], ["F", "16k", 0.1566, 0.3276, 0.3708]], "relaxed_in": "r²SCAN+U (U = 3 eV on Cu)", "starting_structure": "a calculated one, made by putting other elements into a structure from the Materials Project or the Crystallography Open Database and relaxing it with the learned potential PET-OMat"}, "ground_state": {"method": "r²SCAN+U", "program": "dft", "energy_above_hull_meV_per_atom": 21}, "notes_on_the_results": {"notes": ["By their coarse meshes of k-points, the list's energies can be several meV off.", "The lowest orders that were compared lie within 1 meV per magnetic atom of each other, so in this method the crystal would order only below about 10 K, if at all, unless other pairs of spins couple more strongly.", "The magnetic order is undecided, since the lowest states are too close to rank with confidence. One of them has a net moment of 2.0 μB per formula unit, and the values are for another. Spins are parallel out to 4.13 Å, and opposed in all of the Cu–Cu pairs at 5.44 Å and in none at 5.85 Å. The spins form alternating (001) layers, 5.4 Å apart.", "This is the lowest state found from eight collinear starts. The list's distances and energies, per Cu, are from rougher runs with fewer k-points, on the structure relaxed from parallel spins. With the full k-points, and relaxed only where that promised a gain, this state lies 0.3 meV per Cu below parallel spins. Relaxing this order promised next to no gain, so its structure is the one to which the parallel start relaxed. The gap depends on the order: in r²SCAN+U and on the same k-points, another state, with a net moment of 2.0 μB per formula unit, has a gap that is 0.26 eV narrower. The list leaves out further states, from −0.1 up.", "The electrons with a U may settle in several states, and this is the lowest that a search found in this cell."]}}